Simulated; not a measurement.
{"kind": "the pinning of a ferroelectric domain wall by a point defect", "material": "HfO₂", "phase": "the polar orthorhombic phase (Pca2₁), with its long axis a, its polar and spacer layers of oxygen stacked along b, and its polar axis c. Its non-polar parent is taken as the cubic fluorite", "condition": "on its own relaxed lattice", "wall": "180° wall on (110), with the tetragonal pattern reversed and the polar layers in register", "domains": "B is A under the operation (a,b,−c) about a cation's site of the cubic fluorite. The tetragonal pattern is the oxygen columns' alternating shift along a.", "route": "As the wall moves, the threefold oxygens pass through the cations' plane, into the next tetrahedron along c.", "defect": "Gd in place of Hf, with a charge of −1", "site": "at (0, 0, 0) of the non-polar parent's cell", "method": "Plane-wave PAW DFT at 0 K, with no applied field and no zero-point energy, in our DFT code, whose builds are named with the runs below. The main method is r²SCAN+rVV10, on whose forces the structures were relaxed. The periodic cell has 216 sites and two walls, and is 33 Å long. Its vectors are held at the clean cell's, midway through a step. The defect repeats every 8.8 Å along the wall, one to 73 Å², and every energy is for that area. A uniform background balances its charge, with no correction. Its images make a charged sheet, whose field can attract a wall that is more polarisable than a domain. One wall was put at 4 places, 3.6 Å apart. At each, the defect began on its own site, wherever the switching had carried that, and its diffusion wasn't searched. Deep in a domain the defect lies 10.0 Å or more from either wall. Each time DFT relaxed it, the learned potential PET-MAD then relaxed 11 shaken copies, and DFT tried the lowest other forms that it found, and those from the wall's other places, if any. PET-MAD also relaxed up to 10 starts each time with one nearby oxygen moved by about 1 Å. DFT tried up to three low forms from those, and any like forms from the other places, short of a hop, which lowered none of the structures. A wall's stated distance leaves out any slide or lean of under a fifth of a step. At its lowest place, the host's moves and any empty site count from a clean cell whose wall lies only about there, which can shift them by 0.1 Å or more. A climbing elastic band joins each place to the next. It began on the clean wall's path, and on another too where PET-MAD found a lower one from other orders of the moving rows. Those bands passed a lower form, which was relaxed as a further place, without shaken copies. Its band was split there, and the parts were relaxed again. So no one barrier is given for the step through the defect. The values in r²SCAN, PBEsol, LDA and HSE06 are single points on the main method's structures, stretched to each one's own lattice, which tend to agree better than separate relaxations would. Our DFT code's energies are on a shifted 2×2×1 k-mesh, at a cutoff of 540 eV (510 in HSE06). Its search for lower electronic states was on for each of those points, which were closed shells, without spin. Gd's 4f shell is held in the core, as in a 3+ ion.", "numerical_checks": "For 55 cases in AlN, GaN and ZnO, a cell of 1.5 or 2 times the area, with longer columns, changed 54 bindings by 0.012 eV on average (7% of their mean size, and 0.15 eV at most, though some under 0.04 eV rose by half or more), and one by 0.22 eV, or 46% (GaN's N vacancy with a charge of +3, which took another form in the wider cell). But the barrier through the defect, less the clean wall's, fell in 46 of the 47 that have one, on average by about 100% of its mean size, and in nine enough to change its sign. For three defects in PbTiO₃, at 2.25 times the area, those two changes were 27% and 87%. For six at HfO₂'s Pbca wall, at twice the area, they were 7% and 104%, and for a charged vacancy the second changed sign. At another of HfO₂'s (010) walls three bindings fell by 8 to 38%, most for a charged vacancy that had held the wall partway through a step. So barriers, and such bindings, hold only for the cell that is named. Other walls of fluorites, and the niobates, hadn't been compared so. In 16 cases VASP's bindings on the same structures differed by 4% on average. Three times as many shaken copies changed none of 15 defects in AlN, HfO₂ and PbTiO₃ by over 1 meV, but shakes can miss a lower form altogether. Only fluorites can have had such starts, and the method says if they did. ", "series": ["The 180° wall on (110), with the tetragonal pattern reversed and the polar layers in register, moving so that the threefold oxygens pass through the cations' plane, into the next tetrahedron along c, in HfO₂, on its own relaxed lattice, with a defect at (0, 0, 0) of the non-polar parent's cell, in a supercell of 216 sites, changing the defect", "The 180° wall on (110), with the tetragonal pattern reversed and the polar layers in register, moving so that the threefold oxygens pass through the cations' plane, into the next tetrahedron along c, with Gd in place of a cation, with a charge of −1, at (0, 0, 0) of the non-polar parent's cell, in a supercell of 216 sites, changing the crystal"], "lab_check": "No measured wall energy, barrier or binding energy was found for HfO₂ or ZrO₂, so these values are unchecked. Of the first twelve 180° walls calculated in Hf₀.₅Zr₀.₅O₂, the main method's lowest is the one that is locally Pbca, which is the one that has been imaged (PMC8814215). That is a weak test, since earlier calculations agree. A preprint's line scans find more La at two of HfO₂'s walls than in the domains (arXiv:2603.15041), and our mark, set beforehand, was that La paired with a vacancy binds by over 0.05 eV at more than half of the walls. It does so at four of the six that were calculated, one of them by only 0.07 eV, and the other two give no binding, since the vacancy hops. That too is weak, as it tests only a sign, and our rule for telling a hop was settled after those runs.", "doubts": ["Some of these results are doubtful; see the notes after them."], "frame": "The wall lies in the xy plane, with the domain A above it and B below, and a step moves it upwards, so that B grows. From the non-polar parent, A's cations are shifted against its anions towards +x, and B's towards −x, and at a 90° wall both towards +z as well. A row is a line of atoms along x.", "meanings": "The binding energy is how far the lowest of the wall's places lies below the defect deep in the domain that it prefers. It's about zero or negative for a defect that repels the wall. The highest climb is the largest rise from any place to a later one as the wall passes, where steps beyond those calculated are taken to have the clean barrier.", "binding_energy_eV": {"r²SCAN+rVV10": 0.057, "r²SCAN": 0.058, "PBEsol": 0.051, "LDA": 0.05, "HSE06": 0.058}, "energy_deep_in_B_less_that_deep_in_A_eV": {"r²SCAN+rVV10": -0.001, "r²SCAN": -0.002, "PBEsol": -0.002, "LDA": -0.001, "HSE06": -0.003}, "clean_wall's_barrier_eV": {"r²SCAN+rVV10": 0.264, "r²SCAN": 0.283, "PBEsol": 0.276, "LDA": 0.271, "HSE06": 0.308}, "highest_climb_to_pass_the_defect_upwards_and_downwards_eV": {"r²SCAN+rVV10": [0.382, 0.324], "r²SCAN": [0.425, 0.367], "PBEsol": [0.393, 0.342], "LDA": [0.369, 0.322], "HSE06": [0.462, 0.404]}, "agreement": "The methods agree on the sign of the defect's binding energy to the wall, and span 14% of the largest value. The methods agree on the sign of the highest climb to pass the defect, in the harder direction, less the clean wall's barrier, and span 36% of the largest value.", "as_the_wall_passes": {"states": ["defect deep in A", "wall 6.3 Å below the defect", "top of band 1", "wall 2.7 Å below the defect", "top of band 2", "wall 0.6 Å below the defect", "top of band 3", "wall 0.9 Å above the defect", "top of band 4", "wall 4.5 Å above the defect", "defect deep in B"], "energies_eV": {"r²SCAN+rVV10": [0.0, -0.059, 0.281, 0.096, 0.262, 0.009, 0.229, 0.166, 0.323, 0.03, -0.001], "r²SCAN": [0.0, -0.06, 0.306, 0.109, 0.31, 0.025, 0.258, 0.178, 0.364, 0.023, -0.002], "PBEsol": [0.0, -0.053, 0.296, 0.099, 0.289, 0.039, 0.248, 0.168, 0.34, 0.028, -0.002], "LDA": [0.0, -0.051, 0.289, 0.094, 0.256, 0.02, 0.233, 0.162, 0.318, 0.033, -0.001], "HSE06": [0.0, -0.061, 0.335, 0.117, 0.348, 0.034, 0.287, 0.187, 0.401, 0.016, -0.003]}}, "in_r²SCAN+rVV10": {"clean_wall_energy_mJ_per_m2": 171, "single_domain": {"lattice_Å": {"a": 5.231, "b": 5.018, "c": 5.043}, "change_of_polarisation_as_the_wall_passes_by_Berry_phases_µC_per_cm2": 136.1}, "deep_in_A": {"Gd in place of Hf": {"distances_to_the_nearest_counter_ions_Å": [2.17, 2.24, 2.28, 2.32, 2.33, 2.34, 2.37, 3.18], "Bader_charge": 2.2}, "furthest_move_of_a_host_atom": "O, by 0.19 Å"}, "deep_in_B": {"Gd in place of Hf": {"distances_to_the_nearest_counter_ions_Å": [2.17, 2.24, 2.28, 2.32, 2.32, 2.34, 2.37, 3.18], "Bader_charge": 2.2}, "furthest_move_of_a_host_atom": "O, by 0.20 Å"}, "at_the_lowest_of_the_wall's_places": {"Gd in place of Hf": {"distances_to_the_nearest_counter_ions_Å": [2.19, 2.24, 2.27, 2.32, 2.33, 2.33, 2.37, 3.22], "Bader_charge": 2.2}, "furthest_move_of_a_host_atom": "O, by 0.20 Å"}}, "from_the_last_filled_level_to_the_first_empty_one_on_the_k-mesh_deep_in_A_deep_in_B_and_at_the_lowest_place_eV": {"about": "The charged sheet bends the bands across this cell, which can narrow these by 1 eV or more, and in a squat cell its images can widen them. So they're neither the crystal's gap nor a lone defect's level.", "r²SCAN+rVV10": [4.72, 4.71, 4.7], "HSE06": [5.82, 5.81, 5.8], "with_the_walls_and_no_defect": {"r²SCAN+rVV10": 4.99, "HSE06": 6.12}}, "structure_in_r²SCAN+rVV10": {"about": "The atoms within 3.9 Å of the defect at the lowest of the wall's places, in Å from it.", "atoms": ["Gd 0.000 0.000 0.000", "O 0.741 0.681 -1.942", "O -1.337 -1.784 -0.218", "O 0.746 2.058 0.617", "O -2.029 1.093 -0.283", "O 1.302 -0.187 1.921", "O 1.305 -1.905 -0.311", "O -1.324 -0.066 1.963", "O -1.826 -0.336 -2.632", "O 3.175 1.040 -0.304", "Hf 2.513 1.640 1.650", "Hf -2.547 1.647 1.644", "Hf 2.517 -1.852 1.508", "Hf -2.534 -1.850 1.519", "Hf -0.025 -3.513 -0.050", "O 0.677 -2.896 1.885", "Hf -0.005 0.284 3.548", "O 0.641 -1.822 -3.015", "Hf -2.533 1.625 -2.133", "Hf 2.546 1.626 -2.144", "Hf 0.034 0.012 -3.711", "Hf 0.001 3.773 -0.050", "Hf -2.528 -2.139 -1.974", "Hf 2.522 -2.143 -1.984"]}, "notes_on_the_results": {"doubts": ["The clean barrier in this cell is 20% above that of the same wall in its narrowest cell, for equal areas."]}, "run_times": ["r²SCAN+rVV10 relaxation of the unit cell in our DFT code, with starts or steps proposed by the learned potential PET-MAD, and its Berry phases (12 atoms): 73 s on 8 vCPUs (AMD EPYC).", "r²SCAN+rVV10 relaxations and elastic bands of a clean wall in our DFT code, with starts or steps proposed by the learned potential PET-MAD (108 atoms): 3,180 s on 8 vCPUs (AMD EPYC).", "r²SCAN+rVV10 single points in our DFT code, with a search for lower electronic states, 3 runs (108 to 216 atoms): 333 to 4,864 s each on 16 vCPUs (AMD EPYC, Intel Xeon).", "r²SCAN+rVV10 relaxations and elastic bands of the clean wall in the defect's cell, in our DFT code, with starts or steps proposed by the learned potential PET-MAD (216 atoms): 3,524 s on 32 vCPUs (AMD EPYC).", "r²SCAN+rVV10 relaxations of the defect with the wall at one place, in our DFT code, with starts or steps proposed by the learned potential PET-MAD, 7 runs (216 atoms): 265 to 764 s each on 16 vCPUs (AMD EPYC, AMD EPYC 9755, AMD EPYC 9R45, Intel Xeon).", "r²SCAN+rVV10 relaxations in our DFT code, where the defect's forms at the wall's places differed, from each other's, 2 runs (216 atoms): 6 to 1,219 s each on 16 vCPUs (Intel Xeon).", "a search by the learned potential PET-MAD for forms of the defect with one anion moved far, and r²SCAN+rVV10 relaxations in our DFT code of any low ones, 6 runs: 86 to 208 s each on 16 vCPUs (AMD EPYC, AMD EPYC 9755, Intel Xeon, Intel Xeon 6975P-C).", "r²SCAN+rVV10 elastic bands of one step of the wall, in our DFT code, with starts or steps proposed by the learned potential PET-MAD, 3 runs (216 atoms): 1,916 to 8,373 s each on 16 vCPUs (AMD EPYC, Intel Xeon).", "r²SCAN+rVV10 elastic band in our DFT code, repeated with more images, with starts or steps proposed by the learned potential PET-MAD, 2 runs (216 atoms): 1,574 to 2,292 s each on 16 vCPUs (AMD EPYC, Intel Xeon).", "r²SCAN relaxation of the unit cell in our DFT code, with starts or steps proposed by the learned potential PET-MAD, and its Berry phases (12 atoms): 61 s on 8 vCPUs (AMD EPYC).", "r²SCAN single points in our DFT code, with a search for lower electronic states, 2 runs (216 atoms): 2,566 to 4,337 s each on 16 vCPUs (Intel Xeon).", "PBEsol relaxation of the unit cell in our DFT code, with starts or steps proposed by the learned potential PET-MAD, and its Berry phases (12 atoms): 63 s on 8 vCPUs (AMD EPYC).", "PBEsol single points in our DFT code, with a search for lower electronic states, 2 runs (216 atoms): 855 to 2,535 s each on 16 vCPUs (AMD EPYC, Intel Xeon).", "LDA relaxation of the unit cell in our DFT code, with starts or steps proposed by the learned potential PET-MAD, and its Berry phases (12 atoms): 55 s on 8 vCPUs (AMD EPYC).", "LDA single points in our DFT code, with a search for lower electronic states, 2 runs (216 atoms): 554 to 2,032 s each on 16 vCPUs (AMD EPYC, Intel Xeon).", "HSE06 relaxation of the unit cell in our DFT code, with starts or steps proposed by the learned potential PET-MAD (12 atoms): 63 s on 8 vCPUs (AMD EPYC).", "HSE06 single points in our DFT code, with a search for lower electronic states, 2 runs (216 atoms): 174 to 412 s each on one H100."]}